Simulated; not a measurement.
{"material": "Cu(111) on LaInO₃(100) (orthorhombic perovskite structure)", "family": "metal films on oxides and halides", "design": {"metal": "Cu(111)", "substrate": "LaInO3(100)"}, "interface": "Cu(111) on LaInO₃(100) (orthorhombic perovskite structure)", "metal_structure": "fcc", "model": "A clean film on a clean face, at 0 K. It is strained to a common cell with at least six of its atoms to a layer, and never to a smaller one or a multiple of that, even where the two lattices match, so it usually meets the face at many different sites. The work of adhesion is the work to part them, or twice the metal's surface energy if that is less. The contact angle follows from it by the Young–Dupré equation.", "method": "r²SCAN+rVV10 with PAW at 450 eV, in the DFT code. The learned potential PET-MAD searched for the face's reconstruction and the film's placing, and DFT relaxed the lowest that it found, with the ceramic's lower half held and the film's outer layers rigid. There is no dipole correction. Each material's crystal and surface energy, and an insulator's band edges, were calculated once beforehand, and aren't among this design's timed runs.", "check_against_measurements": {"summary": "The work of adhesion was compared with published wetting, mostly read at second hand (Harding 1970, Ogino 1973, Li 1992, Gladkikh 2015, and others). Nearly all is of liquid drops, whose works were divided by 0.78, the median ratio of the liquids' measured tensions to the calculated surface energies. On 46 pairs, changes were 0.73 J/m² off, against 0.84 for predicting none, but changes of substrate alone were no better than predicting none, and Fe, Co and Ni on silica came out about 1 J/m² too low. So the least change is supported only for a change of metal. A single contact angle, fitted to all pairs, does better, at 0.60. Pairs that reacted in the laboratory were left out, though some are allowed here, such as Ti on MgO. The angle was not scored, and the height and the barrier are unchecked. Three pairs that were found later, on Y₂O₃ and BaTiO₃, were missed by 0.4 to 0.6 J/m², and leave those figures nearly as they are. Only 16 of the listed crystals were compared, so the rest are unchecked, as are films of Sb, Bi and compounds.", "properties": {"work of adhesion": {"bar": "missed, with an error in a change of 0.73 J/m² where at most 0.45 was allowed, and 73% of signs right where 80% were needed", "least_change_taken_as_resolved": "0.8 J/m²"}}, "failed": {"a work of adhesion's change between two substrates": "an error in a change of 0.68 J/m², against a bar of 0.45 and 0.60 for predicting no change"}}, "known_limit": "The work to part is the strained film's, while the metal's surface energy is the unstrained one. The contact angle, the cap on the work of adhesion and any interface energy therefore mix the two, and may be biased where the strain changes the film's area by over 5%, as it does in this cell. The size of that bias wasn't calculated.", "work_of_adhesion_J_per_m2": 1.33, "work_to_part_J_per_m2": 1.33, "work_to_part_before_sides_relax_J_per_m2": 1.78, "work_to_part_by_PET_MAD_J_per_m2": 0.88, "given_back_as_sides_relax_J_per_m2": {"film": 0.08, "ceramic": 0.37}, "contact_angle_degrees": 106, "metal_surface_energy_J_per_m2": 1.85, "ceramic_surface_energy_mean_of_both_faces_J_per_m2": 1.37, "first_layer_above_highest_ceramic_atom_angstrom": 1.78, "first_layer_to_nearest_ceramic_atom": {"Cu–O": {"least_angstrom": 1.94, "mean_angstrom": 2.73, "film_atoms": 28, "film_atoms_near_the_least": 10, "near_means_within_angstrom": 0.35}, "Cu–La": {"least_angstrom": 3.0, "mean_angstrom": 3.62, "film_atoms": 28, "film_atoms_near_the_least": 9, "near_means_within_angstrom": 0.35}, "Cu–In": {"least_angstrom": 2.81, "mean_angstrom": 3.47, "film_atoms": 28, "film_atoms_near_the_least": 8, "near_means_within_angstrom": 0.35}}, "in_the_top_angstrom_of_a_cell_of_the_bare_face": "3 O, 1 La and 2 In", "area_angstrom2": 141.0, "film_principal_strains": [-0.0268, -0.0577], "angle_as_laid_between_film_shortest_in_plane_bond_and_face_shortest_repeat_degrees": 0.0, "k_mesh": [3, 2, 1], "electron_barrier_with_HSE06_edges_eV": 1.62, "ceramic_HSE06_gap_on_its_mesh_eV": 4.39, "barrier_range_over_the_middle_atoms_eV": 0.34, "barrier_definition": "The bulk's HSE06 conduction edge, lined up on the electrostatic potential at the slab's middle atoms, less the slab's r²SCAN+rVV10 Fermi level. The range is the span of those atoms' line-ups. That span is between single sites of a thin, relaxed slab, and isn't the mean's error. In 173 test designs the innermost atoms alone moved the mean by at most about 0.25 eV.", "bulk_HSE06_and_r2SCAN_edges_seconds_on_16_CPUs": 162, "crystals": ["LaInO₃ is indexed in Pnma, with a = 5.934 Å, b = 8.219 Å, c = 5.718 Å, as DFT relaxed it. It started from the Crystallography Open Database's entry 2013696, which PET-MAD relaxed first."], "structure_relaxed_by_PET_MAD": {"cell_angstrom": [[-8.219, 0.0, 0.0], [0.0, -17.153, 0.0], [0.0, 0.0, 29.931]], "elements": ["O", "O", "O", "O", "O", "O", "La", "La", "La", "O", "O", "O", "In", "In", "In", "In", "In", "In", "O", "O", "O", "La", "La", "La", "O", "O", "O", "O", "O", "O", "O", "O", "O", "O", "O", "O", "La", "La", "La", "O", "O", "O", "In", "In", "In", "In", "In", "In", "O", "O", "O", "La", "La", "La", "O", "O", "O", "O", "O", "O", "O", "O", "O", "O", "O", "O", "La", "La", "La", "O", "O", "O", "In", "In", "In", "In", "In", "In", "O", "O", "O", "La", "La", "La", "O", "O", "O", "O", "O", "O", "O", "O", "O", "O", "O", "O", "La", "La", "La", "O", "O", "O", "In", "In", "In", "In", "In", "In", "O", "O", "O", "La", "La", "La", "O", "O", "O", "O", "O", "O", "Cu", "Cu", "Cu", "Cu", "Cu", "Cu", "Cu", "Cu", "Cu", "Cu", "Cu", "Cu", "Cu", "Cu", "Cu", "Cu", "Cu", "Cu", "Cu", "Cu", "Cu", "Cu", "Cu", "Cu", "Cu", "Cu", "Cu", "Cu", "Cu", "Cu", "Cu", "Cu", "Cu", "Cu", "Cu", "Cu", "Cu", "Cu", "Cu", "Cu", "Cu", "Cu", "Cu", "Cu", "Cu", "Cu", "Cu", "Cu", "Cu", "Cu", "Cu", "Cu", "Cu", "Cu", "Cu", "Cu", "Cu", "Cu", "Cu", "Cu", "Cu", "Cu", "Cu", "Cu", "Cu", "Cu", "Cu", "Cu", "Cu", "Cu", "Cu", "Cu", "Cu", "Cu", "Cu", "Cu", "Cu", "Cu", "Cu", "Cu", "Cu", "Cu", "Cu", "Cu", "Cu", "Cu", "Cu", "Cu", "Cu", "Cu", "Cu", "Cu", "Cu", "Cu", "Cu", "Cu", "Cu", "Cu", "Cu", "Cu", "Cu", "Cu", "Cu", "Cu", "Cu", "Cu", "Cu", "Cu", "Cu", "Cu", "Cu", "Cu"], "positions_angstrom": [[-4.254, -9.486, 5.5], [-4.254, -3.768, 5.5], [-4.254, -15.204, 5.5], [-8.079, -9.486, 5.5], [-8.079, -3.768, 5.5], [-8.079, -15.204, 5.5], [-2.056, -8.707, 6.146], [-2.056, -2.99, 6.146], [-2.056, -14.425, 6.146], [-6.166, -6.365, 6.036], [-6.166, -0.647, 6.036], [-6.166, -12.083, 6.036], [-8.105, -11.347, 6.436], [-8.105, -5.63, 6.436], [-8.105, -17.065, 6.436], [-4.227, -11.347, 6.436], [-4.227, -5.63, 6.436], [-4.227, -17.065, 6.436], [-2.057, -11.037, 6.503], [-2.057, -5.319, 6.503], [-2.057, -16.755, 6.503], [-6.167, -8.635, 6.546], [-6.167, -2.917, 6.546], [-6.167, -14.353, 6.546], [-3.632, -7.406, 7.494], [-3.632, -1.688, 7.494], [-3.632, -13.123, 7.494], [-0.48, -7.405, 7.493], [-0.48, -1.688, 7.493], [-0.48, -13.123, 7.493], [-4.57, -10.374, 8.282], [-4.57, -4.656, 8.282], [-4.57, -16.091, 8.282], [-7.757, -10.372, 8.28], [-7.757, -4.654, 8.28], [-7.757, -16.09, 8.28], [-2.056, -5.841, 8.975], [-2.056, -0.124, 8.975], [-2.056, -11.559, 8.975], [-6.165, -7.902, 9.017], [-6.165, -2.184, 9.017], [-6.165, -13.619, 9.017], [-8.184, -8.552, 9.302], [-8.184, -2.834, 9.302], [-8.184, -14.27, 9.302], [-4.146, -8.552, 9.303], [-4.146, -2.834, 9.303], [-4.146, -14.27, 9.303], [-2.055, -9.176, 9.425], [-2.055, -3.458, 9.425], [-2.055, -14.893, 9.425], [-6.165, -11.344, 9.75], [-6.165, -5.626, 9.75], [-6.165, -17.061, 9.75], [-3.622, -6.837, 10.513], [-3.622, -1.119, 10.513], [-3.622, -12.554, 10.513], [-0.487, -6.837, 10.513], [-0.487, -1.119, 10.513], [-0.487, -12.554, 10.513], [-4.599, -9.684, 11.126], [-4.571, -3.93, 11.148], [-4.585, -15.399, 11.141], [-7.731, -9.682, 11.128], [-7.757, -3.928, 11.148], [-7.744, -15.397, 11.141], [-2.053, -8.479, 12.0], [-2.055, -2.724, 11.955], [-2.054, -14.167, 11.949], [-6.164, -6.27, 12.16], [-6.165, -0.588, 12.212], [-6.164, -12.055, 12.186], [-0.018, -11.422, 12.302], [-0.027, -5.68, 12.301], [-0.026, -17.133, 12.316], [-4.092, -11.422, 12.303], [-4.085, -5.681, 12.3], [-4.085, -17.133, 12.316], [-2.055, -10.804, 12.506], [-2.056, -5.008, 12.567], [-2.055, -16.487, 12.553], [-6.164, -8.654, 12.647], [-6.163, -2.975, 12.682], [-6.164, -14.4, 12.668], [-3.643, -7.423, 13.449], [-3.6, -1.712, 13.546], [-3.613, -13.187, 13.49], [-0.462, -7.427, 13.444], [-0.51, -1.716, 13.542], [-0.492, -13.191, 13.485], [-4.592, -10.218, 14.053], [-4.573, -4.498, 14.107], [-4.534, -15.968, 14.126], [-7.736, -10.221, 14.056], [-7.752, -4.497, 14.105], [-7.788, -15.967, 14.122], [-2.058, -5.746, 14.919], [-2.057, -0.086, 14.924], [-2.052, -11.46, 14.906], [-6.164, -8.037, 15.018], [-6.163, -2.286, 15.014], [-6.161, -13.771, 14.995], [-0.051, -8.535, 15.336], [-0.009, -2.837, 15.424], [-0.037, -14.256, 15.391], [-4.057, -8.536, 15.34], [-4.102, -2.836, 15.43], [-4.072, -14.25, 15.398], [-2.055, -9.149, 15.211], [-2.058, -3.41, 15.717], [-2.058, -14.959, 15.7], [-6.164, -11.465, 15.344], [-6.166, -5.752, 15.42], [-6.16, -0.016, 15.37], [-3.897, -6.543, 16.144], [-3.879, -0.792, 16.34], [-3.908, -12.236, 16.16], [-0.216, -6.542, 16.134], [-0.222, -0.79, 16.313], [-0.197, -12.242, 16.145], [-12.382, -9.27, 18.064], [-8.244, -9.268, 18.064], [-6.207, -10.458, 18.251], [-12.362, -11.717, 18.02], [-10.318, -10.455, 18.253], [-8.257, -11.713, 18.01], [-6.193, -12.933, 18.304], [-12.374, -14.196, 18.213], [-10.306, -12.922, 18.275], [-8.223, -14.181, 18.188], [-6.198, -15.368, 18.102], [-12.369, -16.582, 17.924], [-10.3, -15.316, 17.84], [-8.236, -16.579, 17.877], [-6.194, -17.798, 18.379], [-12.367, -19.042, 18.101], [-10.294, -17.8, 18.242], [-8.237, -19.039, 18.087], [-6.199, -20.285, 18.066], [-12.39, -21.476, 18.069], [-10.301, -20.33, 17.895], [-8.212, -21.485, 18.048], [-6.198, -22.708, 18.366], [-12.358, -6.785, 18.058], [-10.308, -22.716, 18.311], [-8.262, -6.789, 18.053], [-6.206, -8.04, 18.175], [-10.32, -8.058, 18.232], [-12.981, -8.018, 20.213], [-8.871, -8.023, 20.228], [-6.824, -9.248, 20.307], [-12.975, -10.49, 20.233], [-10.938, -9.25, 20.305], [-8.865, -10.487, 20.228], [-6.839, -11.7, 20.287], [-12.979, -12.927, 20.285], [-10.944, -11.705, 20.288], [-8.875, -12.929, 20.267], [-6.834, -14.166, 20.318], [-13.003, -15.404, 20.237], [-10.931, -14.176, 20.263], [-8.904, -15.406, 20.151], [-6.853, -16.588, 20.311], [-12.976, -17.83, 20.3], [-10.949, -16.589, 20.206], [-8.882, -17.828, 20.244], [-6.847, -19.07, 20.291], [-13.0, -20.267, 20.209], [-10.937, -19.068, 20.217], [-8.898, -20.274, 20.146], [-6.836, -21.486, 20.327], [-12.966, -22.73, 20.284], [-10.938, -21.477, 20.26], [-8.863, -22.728, 20.257], [-6.835, -6.817, 20.288], [-10.94, -6.807, 20.293], [-5.407, -6.802, 22.375], [-9.516, -6.802, 22.375], [-7.461, -8.027, 22.375], [-5.407, -9.252, 22.375], [-11.571, -8.027, 22.375], [-9.516, -9.252, 22.375], [-7.461, -10.478, 22.375], [-5.407, -11.703, 22.375], [-11.571, -10.478, 22.375], [-9.516, -11.703, 22.375], [-7.461, -12.928, 22.375], [-5.407, -14.153, 22.375], [-11.571, -12.928, 22.375], [-9.516, -14.153, 22.375], [-7.461, -15.379, 22.375], [-5.407, -16.604, 22.375], [-11.571, -15.379, 22.375], [-9.516, -16.604, 22.375], [-7.461, -17.829, 22.375], [-5.407, -19.054, 22.375], [-11.571, -17.829, 22.375], [-9.516, -19.054, 22.375], [-7.461, -20.28, 22.375], [-5.407, -21.505, 22.375], [-11.571, -20.28, 22.375], [-9.516, -21.505, 22.375], [-7.461, -22.73, 22.375], [-11.571, -22.73, 22.375], [-12.256, -9.252, 24.431], [-8.146, -9.252, 24.431], [-6.092, -10.478, 24.431], [-12.256, -11.703, 24.431], [-10.201, -10.478, 24.431], [-8.146, -11.703, 24.431], [-6.092, -12.928, 24.431], [-12.256, -14.153, 24.431], [-10.201, -12.928, 24.431], [-8.146, -14.153, 24.431], [-6.092, -15.379, 24.431], [-12.256, -16.604, 24.431], [-10.201, -15.379, 24.431], [-8.146, -16.604, 24.431], [-6.092, -17.829, 24.431], [-12.256, -19.054, 24.431], [-10.201, -17.829, 24.431], [-8.146, -19.054, 24.431], [-6.092, -20.28, 24.431], [-12.256, -21.505, 24.431], [-10.201, -20.28, 24.431], [-8.146, -21.505, 24.431], [-6.092, -22.73, 24.431], [-12.256, -6.802, 24.431], [-10.201, -22.73, 24.431], [-8.146, -6.802, 24.431], [-6.092, -8.027, 24.431], [-10.201, -8.027, 24.431]]}, "structure_relaxed_by_DFT": {"cell_angstrom": [[-8.219, 0.0, 0.0], [0.0, -17.153, 0.0], [0.0, 0.0, 29.931]], "elements": ["O", "O", "O", "O", "O", "O", "La", "La", "La", "O", "O", "O", "In", "In", "In", "In", "In", "In", "O", "O", "O", "La", "La", "La", "O", "O", "O", "O", "O", "O", "O", "O", "O", "O", "O", "O", "La", "La", "La", "O", "O", "O", "In", "In", "In", "In", "In", "In", "O", "O", "O", "La", "La", "La", "O", "O", "O", "O", "O", "O", "O", "O", "O", "O", "O", "O", "La", "La", "La", "O", "O", "O", "In", "In", "In", "In", "In", "In", "O", "O", "O", "La", "La", "La", "O", "O", "O", "O", "O", "O", "O", "O", "O", "O", "O", "O", "La", "La", "La", "O", "O", "O", "In", "In", "In", "In", "In", "In", "O", "O", "O", "La", "La", "La", "O", "O", "O", "O", "O", "O", "Cu", "Cu", "Cu", "Cu", "Cu", "Cu", "Cu", "Cu", "Cu", "Cu", "Cu", "Cu", "Cu", "Cu", "Cu", "Cu", "Cu", "Cu", "Cu", "Cu", "Cu", "Cu", "Cu", "Cu", "Cu", "Cu", "Cu", "Cu", "Cu", "Cu", "Cu", "Cu", "Cu", "Cu", "Cu", "Cu", "Cu", "Cu", "Cu", "Cu", "Cu", "Cu", "Cu", "Cu", "Cu", "Cu", "Cu", "Cu", "Cu", "Cu", "Cu", "Cu", "Cu", "Cu", "Cu", "Cu", "Cu", "Cu", "Cu", "Cu", "Cu", "Cu", "Cu", "Cu", "Cu", "Cu", "Cu", "Cu", "Cu", "Cu", "Cu", "Cu", "Cu", "Cu", "Cu", "Cu", "Cu", "Cu", "Cu", "Cu", "Cu", "Cu", "Cu", "Cu", "Cu", "Cu", "Cu", "Cu", "Cu", "Cu", "Cu", "Cu", "Cu", "Cu", "Cu", "Cu", "Cu", "Cu", "Cu", "Cu", "Cu", "Cu", "Cu", "Cu", "Cu", "Cu", "Cu", "Cu", "Cu", "Cu", "Cu", "Cu"], "positions_angstrom": [[-4.254, -9.486, 5.5], [-4.254, -3.768, 5.5], [-4.254, -15.204, 5.5], [-8.079, -9.486, 5.5], [-8.079, -3.768, 5.5], [-8.079, -15.204, 5.5], [-2.056, -8.707, 6.146], [-2.056, -2.99, 6.146], [-2.056, -14.425, 6.146], [-6.166, -6.365, 6.036], [-6.166, -0.647, 6.036], [-6.166, -12.083, 6.036], [-8.105, -11.347, 6.436], [-8.105, -5.63, 6.436], [-8.105, -17.065, 6.436], [-4.227, -11.347, 6.436], [-4.227, -5.63, 6.436], [-4.227, -17.065, 6.436], [-2.057, -11.037, 6.503], [-2.057, -5.319, 6.503], [-2.057, -16.755, 6.503], [-6.167, -8.635, 6.546], [-6.167, -2.917, 6.546], [-6.167, -14.353, 6.546], [-3.632, -7.406, 7.494], [-3.632, -1.688, 7.494], [-3.632, -13.123, 7.494], [-0.48, -7.405, 7.493], [-0.48, -1.688, 7.493], [-0.48, -13.123, 7.493], [-4.57, -10.374, 8.282], [-4.57, -4.656, 8.282], [-4.57, -16.091, 8.282], [-7.757, -10.372, 8.28], [-7.757, -4.654, 8.28], [-7.757, -16.09, 8.28], [-2.056, -5.841, 8.975], [-2.056, -0.124, 8.975], [-2.056, -11.559, 8.975], [-6.165, -7.902, 9.017], [-6.165, -2.184, 9.017], [-6.165, -13.619, 9.017], [-8.184, -8.552, 9.302], [-8.184, -2.834, 9.302], [-8.184, -14.27, 9.302], [-4.146, -8.552, 9.303], [-4.146, -2.834, 9.303], [-4.146, -14.27, 9.303], [-2.055, -9.176, 9.425], [-2.055, -3.458, 9.425], [-2.055, -14.893, 9.425], [-6.165, -11.344, 9.75], [-6.165, -5.626, 9.75], [-6.165, -17.061, 9.75], [-3.622, -6.837, 10.513], [-3.622, -1.119, 10.513], [-3.622, -12.554, 10.513], [-0.487, -6.837, 10.513], [-0.487, -1.119, 10.513], [-0.487, -12.554, 10.513], [-4.593, -9.682, 11.126], [-4.571, -3.934, 11.14], [-4.579, -15.395, 11.136], [-7.737, -9.683, 11.126], [-7.76, -3.936, 11.139], [-7.752, -15.396, 11.135], [-2.055, -8.476, 11.999], [-2.056, -2.724, 11.959], [-2.056, -14.172, 11.938], [-6.165, -6.267, 12.188], [-6.165, -0.582, 12.182], [-6.165, -12.045, 12.177], [-0.024, -11.423, 12.298], [-0.035, -5.681, 12.296], [-0.03, -17.134, 12.31], [-4.088, -11.422, 12.297], [-4.076, -5.68, 12.296], [-4.082, -17.133, 12.309], [-2.056, -10.793, 12.506], [-2.056, -5.004, 12.574], [-2.056, -16.476, 12.557], [-6.166, -8.654, 12.63], [-6.167, -2.951, 12.652], [-6.167, -14.391, 12.641], [-3.646, -7.419, 13.453], [-3.604, -1.704, 13.539], [-3.612, -13.18, 13.477], [-0.463, -7.421, 13.45], [-0.508, -1.706, 13.537], [-0.499, -13.182, 13.477], [-4.58, -10.231, 14.05], [-4.572, -4.48, 14.079], [-4.548, -15.968, 14.098], [-7.748, -10.229, 14.047], [-7.76, -4.48, 14.077], [-7.783, -15.966, 14.095], [-2.057, -5.739, 14.933], [-2.059, -0.095, 14.919], [-2.06, -11.462, 14.903], [-6.164, -8.078, 15.008], [-6.165, -2.27, 14.993], [-6.165, -13.792, 14.989], [-0.048, -8.543, 15.343], [-0.004, -2.833, 15.417], [-0.05, -14.263, 15.362], [-4.06, -8.542, 15.344], [-4.109, -2.83, 15.415], [-4.064, -14.26, 15.36], [-2.054, -9.149, 15.265], [-2.059, -3.381, 15.673], [-2.061, -14.96, 15.683], [-6.167, -11.468, 15.304], [-6.166, -5.77, 15.306], [-6.167, 0.006, 15.346], [-3.911, -6.533, 16.126], [-3.889, -0.768, 16.328], [-3.911, -12.259, 16.146], [-0.203, -6.535, 16.122], [-0.224, -0.763, 16.314], [-0.208, -12.258, 16.14], [-12.361, -9.268, 18.084], [-8.228, -9.264, 18.093], [-6.188, -10.458, 18.215], [-12.343, -11.716, 18.002], [-10.298, -10.45, 18.209], [-8.246, -11.71, 17.994], [-6.185, -12.934, 18.26], [-12.364, -14.192, 18.183], [-10.292, -12.925, 18.219], [-8.211, -14.182, 18.167], [-6.186, -15.374, 18.115], [-12.357, -16.595, 17.936], [-10.288, -15.337, 17.891], [-8.226, -16.596, 17.915], [-6.187, -17.821, 18.342], [-12.358, -19.048, 18.076], [-10.286, -17.818, 18.213], [-8.222, -19.05, 18.063], [-6.183, -20.296, 17.994], [-12.364, -21.48, 18.075], [-10.29, -20.317, 17.928], [-8.212, -21.484, 18.069], [-6.184, -22.712, 18.3], [-12.343, -6.783, 18.042], [-10.292, -22.721, 18.272], [-8.246, -6.787, 18.037], [-6.188, -8.047, 18.116], [-10.301, -8.052, 18.175], [-12.989, -8.02, 20.199], [-8.877, -8.023, 20.212], [-6.825, -9.246, 20.279], [-12.978, -10.494, 20.226], [-10.941, -9.251, 20.268], [-8.87, -10.49, 20.217], [-6.836, -11.699, 20.252], [-12.978, -12.932, 20.253], [-10.941, -11.706, 20.245], [-8.873, -12.93, 20.236], [-6.829, -14.161, 20.291], [-12.997, -15.405, 20.223], [-10.928, -14.172, 20.232], [-8.898, -15.405, 20.149], [-6.848, -16.595, 20.281], [-12.973, -17.831, 20.263], [-10.944, -16.593, 20.185], [-8.876, -17.831, 20.214], [-6.84, -19.079, 20.262], [-13.002, -20.268, 20.189], [-10.936, -19.066, 20.206], [-8.898, -20.276, 20.154], [-6.834, -21.496, 20.287], [-12.972, -22.73, 20.256], [-10.942, -21.485, 20.234], [-8.865, -22.729, 20.241], [-6.834, -6.817, 20.239], [-10.942, -6.81, 20.255], [-5.412, -6.805, 22.351], [-9.522, -6.805, 22.351], [-7.467, -8.03, 22.351], [-5.412, -9.255, 22.351], [-11.577, -8.03, 22.351], [-9.522, -9.255, 22.351], [-7.467, -10.48, 22.351], [-5.412, -11.706, 22.351], [-11.577, -10.48, 22.351], [-9.522, -11.706, 22.351], [-7.467, -12.931, 22.351], [-5.412, -14.156, 22.351], [-11.577, -12.931, 22.351], [-9.522, -14.156, 22.351], [-7.467, -15.381, 22.351], [-5.412, -16.606, 22.351], [-11.577, -15.381, 22.351], [-9.522, -16.606, 22.351], [-7.467, -17.832, 22.351], [-5.412, -19.057, 22.351], [-11.577, -17.832, 22.351], [-9.522, -19.057, 22.351], [-7.467, -20.282, 22.351], [-5.412, -21.507, 22.351], [-11.577, -20.282, 22.351], [-9.522, -21.507, 22.351], [-7.467, -22.732, 22.351], [-11.577, -22.732, 22.351], [-12.262, -9.255, 24.407], [-8.152, -9.255, 24.407], [-6.097, -10.48, 24.407], [-12.262, -11.706, 24.407], [-10.207, -10.48, 24.407], [-8.152, -11.706, 24.407], [-6.097, -12.931, 24.407], [-12.262, -14.156, 24.407], [-10.207, -12.931, 24.407], [-8.152, -14.156, 24.407], [-6.097, -15.381, 24.407], [-12.262, -16.606, 24.407], [-10.207, -15.381, 24.407], [-8.152, -16.606, 24.407], [-6.097, -17.832, 24.407], [-12.262, -19.057, 24.407], [-10.207, -17.832, 24.407], [-8.152, -19.057, 24.407], [-6.097, -20.282, 24.407], [-12.262, -21.507, 24.407], [-10.207, -20.282, 24.407], [-8.152, -21.507, 24.407], [-6.097, -22.732, 24.407], [-12.262, -6.805, 24.407], [-10.207, -22.732, 24.407], [-8.152, -6.805, 24.407], [-6.097, -8.03, 24.407], [-10.207, -8.03, 24.407]]}, "run_times": ["search of a film's placings with PET-MAD (232 atoms): 232 s on 16 vCPUs (AMD EPYC).", "r²SCAN+rVV10 relaxation of a slab (232 atoms): 811 s on 60 vCPUs (Intel Xeon).", "r²SCAN+rVV10 relaxation of a slab, 4 runs (112 to 120 atoms): 125 to 968 s each on 16 vCPUs (AMD EPYC, Intel Xeon).", "r²SCAN+rVV10 levels of a slab (232 atoms): 244 s on 60 vCPUs (AMD EPYC)."]}